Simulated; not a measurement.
{"formula": "Sr2CeInS5", "space_group": "Cmc2_1", "property": "band gap", "method": {"name": "HSE06, without phonons or spin–orbit coupling", "program": "dft", "known_error": "We have no test on such magnets, and in our tests on 44 magnetic insulators of 3d metals HSE06 missed the measured gap by 0.7 eV on average."}, "notes": ["The least direct gap is taken within one spin.", "HSE06 with spin–orbit coupling isn't set up here for magnets.", "Spin–orbit coupling, which is left out, splits a partly filled f shell, and may change this gap markedly.", "Coordinates of k are in the reciprocal axes of the conventional cell.", "The remaining notes are on the crystal's structure and ground state.", "r²SCAN leaves the 4f electron of trivalent Ce at the Fermi level, which can make an insulator a metal. A partly filled 4f shell has several states in r²SCAN, and a calculation can end in one that is up to 0.1 eV per atom above the lowest.", "r²SCAN+rVV10 can choose the wrong magnetic order, or give one to a crystal that really has none."], "caution": "The crystal's structure or ground state is in some doubt; see the notes after the results.", "structure": {"cell": {"a": 4.105, "b": 17.385, "c": 12.589}, "sites": [["Sr", "4a", 0, 0.1111, 0], ["Sr", "4a", 0, 0.1344, 0.3834], ["Ce", "4a", 0, 0.213, 0.6767], ["In", "4a", 0, 0.4732, 0.2359], ["S", "4a", 0, 0.049, 0.6287], ["S", "4a", 0, 0.2853, 0.0232], ["S", "4a", 0, 0.3201, 0.3251], ["S", "4a", 0, 0.373, 0.6888], ["S", "4a", 0, 0.4922, 0.9211]], "relaxed_in": "r²SCAN+rVV10", "starting_structure": "a calculated one from the Alexandria database"}, "values": {"band_gap_eV": 2.5, "gap_type": "indirect", "valence_top_at": "zone-boundary point k = (0.5, 0.5, 0)", "conduction_bottom_at": "Γ", "least_direct_gap_eV": 2.55, "least_direct_gap_at": "Γ", "band_gap_with_spin_orbit_eV": null}, "ground_state": {"method": "r²SCAN+rVV10", "program": "dft", "energy_above_hull_meV_per_atom": 23, "band_gap_eV": 0.34, "magnetic_order": "ferromagnetic", "kind_of_order_is_decided_in_this_method": false}, "notes_on_the_results": {"notes": ["Both edges belong to the majority spin.", "HSE06 was started in more than one way, since it can stay in whichever state of an open shell it begins with.", "The run that is given began from a filling of the orbitals that a search in PBEsol+U had found, with a U on the d or f orbitals in its semilocal first stage alone.", "It ends 20 meV per atom below the state that HSE06 reaches from r²SCAN+rVV10's moments alone, on the same structure.", "The remaining notes are on the crystal's structure and ground state.", "The magnetic order is undecided, since the lowest states are too close to rank with confidence.", "The magnetic order is in doubt, since the runs that ranked the orders may have filled the orbitals differently."]}, "run_times": {"this_property": ["HSE06 single point with band energies, with its SCF unconverged (18 atoms, 20 k-points, bands at 5 k-points, spin-polarised): 3.4 min on 16 vCPUs (Intel Xeon).", "HSE06 single point with band energies, 2 runs (18 atoms, 20 k-points, bands at 5 k-points, spin-polarised): 9.8 to 18 min each on 16 vCPUs (Intel Xeon).", "PBEsol+U single point (18 atoms, 10 k-points, spin-polarised): 6.7 min on 4 vCPUs (Intel Xeon).", "PBEsol+U single point (18 atoms, 10 k-points, spin-polarised): 7 s on 16 vCPUs (Intel Xeon).", "PBEsol+U search for the lowest filling of the orbitals (18 atoms, 10 k-points, spin-polarised, light settings): 2.8 min on 4 vCPUs (Intel Xeon).", "Together these used 9.0 vCPU-hours."]}}